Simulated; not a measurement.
{"formula": "MnAu8", "space_group": "I4/mmm", "property": "phonon-limited electrical resistivity", "method": {"name": "Harmonic phonons and their coupling to each spin's electrons by linear response in PBEsol, without spin–orbit coupling, and then the Boltzmann equation with the spins held in the ground state's order, whose result our own script scales to the converged plasma energies", "program": "dft", "known_error": "It leaves out magnons and disorder of the spins, and in our tests it gave 0.24 to 0.79 times the measured resistivities of seven magnets that are ordered at 300 K, and Fe's current a polarisation of 21%, against 77% measured in a film (arXiv:2412.20531)."}, "notes": ["Its metals are perfectly ordered here, and a real alloy of them may not be. The resistivity is the ordered model's. Scattering by disorder is left out, and can far outweigh the phonons', so the disordered alloy's may be many times higher.", "The mesh of phonons stands for a supercell 12 Å wide.", "The resistivity that is given without an axis is the inverse of the conductivity's mean over directions, any mean free path is a mean too, and each plasma energy a root mean square.", "Magnons and disorder of the spins are left out. They add to the resistivity and mix the two spins' currents, the more so the nearer the ordering temperature is, which isn't calculated here. Spin–orbit coupling, which mixes the spins, is left out too, and may matter with Au.", "A magnet's phonons are interpolated plainly, with no correction from the mesh for the Fermi surface, which can put λ a fifth or more off.", "These numbers are for spins that are held in order, which can itself make directions differ. If the real crystal orders only below 300 K, or not at all, then at 300 K its current isn't polarised, and any disordered moments may scatter more than the phonons do.", "It's in PBEsol since we don't run r²SCAN's linear response on magnets.", "The remaining notes are on the crystal's structure and ground state.", "r²SCAN can give a metal moments that are too large, or that the real one lacks, and can choose the wrong order."], "caution": "Some of these results are doubtful; see the notes after them.", "structure": {"cell": {"a": 8.718, "c": 4.103}, "sites": [["Mn", "2a", 0, 0, 0], ["Au", "8h", 0.3371, 0.3371, 0], ["Au", "8i", 0.3298, 0, 0]], "relaxed_in": "r²SCAN", "starting_structure": "a calculated one, made by putting other elements into a structure from the Materials Project or the Crystallography Open Database and relaxing it with the learned potential PET-OMat"}, "values": {"resistivity_300K_microohm_cm": 13, "principal_resistivity_300K_microohm_cm": [12, 13, 14], "current_weighted_mean_free_path_300K_nm": 12, "size_of_the_currents_spin_polarisation_percent": 0, "carriers_by_spin": {"each": {"plasma_energy_eV": 3.7, "states_at_fermi_level_per_eV_per_atom": 0.21, "electron_phonon_coupling_lambda": 0.31, "transport_electron_phonon_coupling": 0.31}}}, "ground_state": {"method": "r²SCAN", "program": "dft", "energy_above_hull_meV_per_atom": 11, "magnetic_order": "antiferromagnetic"}, "notes_on_the_results": {"notes": ["The values aren't for the structure given, but for the one to which it relaxes again in PBEsol, where its volume is 3.3% smaller and its cell's proportions change by 2%. The moments within its atoms' spheres are 6% below the ground state's.", "The two spins conduct alike along every direction, so the current isn't polarised.", "Any mean free path isn't scaled to the converged plasma energies, and its convergence wasn't checked. With an eighth of the points on the mesh for the Fermi surface, the resistivity differs by up to 2%. For a spin that carries much of the current, the density of states on the mesh for the Fermi surface is 3% above the converged one, so λ is probably about as much too high. The phonons' own mesh wasn't refined. The phonons were calculated directly at none of the wavevectors that would double the magnetic cell, so an instability there could be missed."]}, "run_times": {"this_property": ["PBEsol single point (18 atoms, 40 k-points, spin-polarised): 20 s on 4 vCPUs (Intel Xeon).", "PBEsol single point (18 atoms, 324 k-points, spin-polarised): 43 s on 16 vCPUs (Intel Xeon).", "PBEsol relaxation (18 atoms, 162 k-points, spin-polarised, 5 steps): 35 s on 16 vCPUs (Intel Xeon).", "PBEsol DFPT electron–phonon coupling with its ground state and Boltzmann resistivity (18 atoms, 135 k-points, 5-point q-mesh, 2,560-point fine k- and q-mesh, spin-polarised): 7.3 h on 60 vCPUs (Intel Xeon).", "Together these used 436 vCPU-hours."]}}